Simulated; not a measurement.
{"formula": "VNi9Zn2", "space_group": "P4/mmm", "property": "electric field gradients and quadrupole couplings", "method": {"name": "r²SCAN", "program": "our DFT code", "known_error": "In our tests on 74 crystals, none a known magnet or with a U, 83 quadrupole couplings lay typically 10% from the measured ones, but small ones can be far off, and in four salts with nearly degenerate d orbitals Fe's Mössbauer splittings were mostly 1.6 to 3 times too large."}, "notes": ["The gradients are for atoms at rest. Vzz is the tensor's principal value of largest size. A coupling is the size of eQVzz/h, for the isotope's tabulated quadrupole moment Q (Stone, IAEA, INDC(NDS)-0833, 2021). A site's number counts its element's sites in the structure's order.", "The gradient at Ni1, Ni2, Ni3 and Ni4 is less sure than the known error says. In our repeats of gradients over 0.3 × 10²¹ V/m² that passed our other checks, our DFT code's and VASP's sizes differed by over a quarter at 17 of 48 sites of Ni and 12 of 44 of Ir, against 4% of all others.", "The gradients are those of the magnetic state, whose order, uneven filling of the orbitals or slight distortion can give a site a gradient or an asymmetry that the structure's symmetry forbids. Where it makes a site's atoms differ, the largest is given. An NQR line leaves out the hyperfine field of that order, which would split it.", "The remaining notes are on the crystal's structure and ground state.", "r²SCAN can give a metal moments that are too large, or that the real one lacks, and can choose the wrong order."], "caution": "Some of these results are doubtful; see the notes after them.", "values": {"sites": {"V": {"Vzz_1e21_V_per_m2": 0.29, "asymmetry": 0.0, "Vzz_axis": "along c", "isotope": "51V", "quadrupole_coupling_size_MHz": 0.365, "highest_NQR_line_MHz": 0.078}, "Ni1": {"Vzz_1e21_V_per_m2": -4.5, "asymmetry": 0.0, "isotope": "61Ni", "quadrupole_coupling_size_MHz": 17.6, "highest_NQR_line_MHz": 8.82}, "Ni2": {"Vzz_1e21_V_per_m2": 0.45, "asymmetry": 0.44, "isotope": "61Ni", "quadrupole_coupling_size_MHz": 1.76, "highest_NQR_line_MHz": 0.908}, "Ni3": {"Vzz_1e21_V_per_m2": 0.34, "asymmetry": 0.0, "isotope": "61Ni", "quadrupole_coupling_size_MHz": 1.33, "highest_NQR_line_MHz": 0.665}, "Ni4": {"Vzz_1e21_V_per_m2": -2.12, "asymmetry": 0.5, "isotope": "61Ni", "quadrupole_coupling_size_MHz": 8.29, "highest_NQR_line_MHz": 4.31}, "Zn": {"Vzz_1e21_V_per_m2": 0.15, "asymmetry": 0.0, "isotope": "67Zn", "quadrupole_coupling_size_MHz": 0.456, "highest_NQR_line_MHz": 0.137}}}, "structure": {"cell": {"a": 3.525, "c": 10.564}, "sites": [["V", "1a", 0, 0, 0], ["Ni", "1c", 0.5, 0.5, 0], ["Ni", "2e", 0, 0.5, 0.5], ["Ni", "2h", 0.5, 0.5, 0.3322], ["Ni", "4i", 0, 0.5, 0.1624], ["Zn", "2g", 0, 0, 0.3332]], "relaxed_in": "r²SCAN", "starting_structure": "a calculated one, made by putting other elements into a structure from the Materials Project or the Crystallography Open Database and relaxing it with the learned potential PET-OMat"}, "ground_state": {"method": "r²SCAN", "program": "our DFT code", "energy_above_hull_meV_per_atom": 6, "magnetic_order": "ferromagnetic", "kind_of_order_is_decided_in_this_method": false}, "notes_on_the_results": {"notes": ["At V, a coarser mesh of k-points changes the gradient by 6%.", "By Löwdin's projections, V's d orbitals hold 3.98 electrons, and dxy + dx²−y² − (dxz + dyz)/2 − dz² is +0.01, with z along the axis of Vzz. These counts move charge from anions to cations, so they compare only between sites with like neighbours, and to about 0.03 electron. A positive imbalance makes Vzz more positive, but uneven p orbitals, which aren't counted, often outweigh it.", "At Ni1, Ni2, Ni3, Ni4 and Zn, a coarser mesh of k-points may change the gradient by up to a quarter, or by 0.04 × 10²¹ V/m² where it is small.", "The remaining notes are on the crystal's structure and ground state.", "The magnetic order is undecided, since the lowest states are too close to rank with confidence."]}, "run_times": {"this_property": ["Our DFT code, r²SCAN single point with electric field gradients, 2 runs (12 atoms, spin-polarised): 38 s (726 k-points) and 61 s (1,352 k-points) on 16 vCPUs (AMD EPYC).", "Our DFT code, r²SCAN single point (12 atoms, 784 k-points, spin-polarised): 52 s on 16 vCPUs (AMD EPYC).", "Together these used 40 vCPU-minutes."]}}